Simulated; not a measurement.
{"formula": "Ra4PbSe5", "space_group": "I4", "property": "relaxed structure and formation energy", "method": {"name": "r²SCAN+rVV10", "program": "dft", "known_error": "On compounds with a large volume per atom in our tests, it missed measured formation enthalpies by 0.06 eV per atom and volumes by 1.7% on average."}, "notes": ["A learned potential took the relaxation's first steps, and DFT finished it. No distortion of lower symmetry was looked for, except any that an order of spins or orbitals brings, so the crystal may be unstable against one.", "The values with spin–orbit coupling rest on a further run, with no atom moved. All the others leave it out. In our tests on four compounds of Pb, formation energies lay 0.12 eV per atom below measured enthalpies on average without the coupling, and 0.03 below with it.", "The hull is built from a list of measured and predicted phases of these elements, in the same method. Most of those were relaxed by a learned potential and then loosely by DFT, which in a few left the potential's cell as it was.", "Without spin–orbit coupling, which lowers free atoms of Tl, Pb, Bi and Po, the cohesive energy is too high.", "A label such as Se1 counts that element's sites, in the structure's order.", "The formation energy is relative to bcc Ra, fcc Pb and trigonal Se.", "Our list of phases has no other structure of this formula, so none was compared.", "Nearly all the compounds of Ra from which the hull is built are copies of like elements' compounds, so a missing competing phase is likelier than usual.", "Radium has no stable isotope, so this crystal is radioactive.", "The gap in r²SCAN+rVV10 is typically 20 to 30% too narrow, by our tests.", "With spin–orbit coupling a gap in r²SCAN+rVV10 is usually too narrow, so it needn't be nearer the real one than the gap without."], "structure": {"cell": {"a": 10.551, "c": 6.753}, "sites": [["Ra", "8c", 0.0993, 0.2985, 0], ["Pb", "2a", 0, 0, 0.4731], ["Se", "2a", 0, 0, 0.0519], ["Se", "8c", 0.0959, 0.2898, 0.4994]], "relaxed_in": "r²SCAN+rVV10", "before_relaxation": {"source": "a guess, made by putting other elements into another crystal's structure, with its cell estimated from like compounds, by learned potentials and a fit to DFT's volumes", "space_group": "I4", "cell": {"a": 10.646, "c": 6.792}, "sites": [["Ra", "8c", 0.1005, 0.2991, 0], ["Pb", "2a", 0, 0, 0.4778], ["Se", "2a", 0, 0, 0.0475], ["Se", "8c", 0.0951, 0.2863, 0.5014]]}}, "values": {"formation_energy_eV_per_atom": -1.918, "energy_above_hull_meV_per_atom": 17, "cohesive_energy_eV_per_atom": 4.25, "band_gap_eV": 2.68, "gap_is_direct": false, "least_direct_gap_eV": 2.79, "density_g_per_cm3": 6.65, "volume_Å3_per_atom": 37.59, "magnetic_order": "none", "formation_energy_with_spin_orbit_eV_per_atom": -1.898, "band_gap_with_spin_orbit_eV": 2.33, "least_direct_gap_with_spin_orbit_eV": 2.44, "dimensions_of_bonding": 3, "is_polar": true, "nearest_neighbours_Å": {"Pb–Se": 2.84, "Ra–Se": 3.34}, "neighbours": {"Ra": "6 Se at 3.34 to 3.45 Å [RaSe₆ octahedron, angles 82 to 94°]", "Pb": "5 Se (1 at 2.84 and 4 at 3.23 Å) [PbSe₅ square pyramid]", "Se1": "1 Pb at 2.84 Å and 4 Ra at 3.34 Å", "Se2": "1 Pb at 3.23 Å and 5 Ra at 3.35 to 3.45 Å"}, "lowest_mixture_of_other_formulas": [{"formula": "RaSe", "space_group": "Fm-3m", "share_of_atoms": 0.8, "formation_energy_eV_per_atom": -2.251, "structure_is_by_analogy": true}, {"formula": "PbSe", "space_group": "Fm-3m", "share_of_atoms": 0.2, "formation_energy_eV_per_atom": -0.669, "structure_is_from": "the Materials Project"}], "energy_above_that_mixture_meV_per_atom": 17}, "notes_on_the_results": {"notes": ["Through its 6 Se, Ra shares edges with 9 Ra and 2 Pb, and corners with 5 Ra (Ra–Se–Ra 168 to 177°) and 2 Pb. Through its 5 Se, Pb shares edges with 8 Ra, and corners with 8 Ra.", "The relaxed crystal is itself among the listed phases, one built by analogy with a form of Ba₄PbSe₅.", "No moments survive from a start with parallel spins.", "The band gap is indirect, from a point near k = (0.29, 0.14, 0) to the zone-boundary point k = (1, 0, 0). The least direct gap lies at a point near k = (0.39, 0.55, 0). Here k is in the reciprocal axes of the conventional cell."]}, "run_times": {"relaxation_and_ground_state": ["The learned potential PET-MAD, first guess at the structure, which DFT may not use (10 atoms): 13 s on 4 vCPUs (AMD EPYC).", "r²SCAN+rVV10 single point, 2 runs (10 atoms): 91 s (3×3×3 k-mesh) and 3.5 min (32 k-points, spin-polarised) on 4 vCPUs (Intel Xeon).", "r²SCAN+rVV10 relaxation (10 atoms, 32 k-points, 9 steps): 10 min on 4 vCPUs (Intel Xeon).", "r²SCAN+rVV10 relaxation (10 atoms, 96 k-points, 2 steps): 48 s on 16 vCPUs (Intel Xeon).", "r²SCAN+rVV10 single point with band energies, 2 runs (10 atoms, 32 k-points): 18 s (bands at 56 k-points) and 19 s (bands at 37 k-points) on 16 vCPUs (AMD EPYC).", "r²SCAN+rVV10 single point with band energies (10 atoms, 32 k-points, bands at 20 k-points): 2.6 min on 4 vCPUs (Intel Xeon).", "r²SCAN+rVV10+SOC single point with band energies, 2 runs (10 atoms, 3×3×3 k-mesh): 35 s (bands at 9 k-points) and 11 min (with a search for the band edges over many further k-points) on 16 vCPUs.", "Together these used 4.7 vCPU-hours."]}}